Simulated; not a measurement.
{"subject": "Diffusion of one Mo adatom on Mo(110) with W in a quarter of its top layer", "series": ["Adatoms on Mo(110) with W in a quarter of its top layer, in which the adatom changes", "Mo adatoms on Mo(110), with a solute in a quarter of its top layer, in which the solute changes"], "substrate": "The cell has Mo₆₀W₄ and one adatom, in 10.89 × 10.89 Å at 109°, and is 22.2 Å high. It was cut from the bcc crystal (a = 3.143 Å in r²SCAN+rVV10), with close-packed rows along x, and its lowest 32 atoms are held. The added element's arrangement is a chosen model, p(2×2), and wasn't compared with others, such as mixed, clustered or misfitted ones. The clean slab was relaxed in each semilocal method, also from one random shake, which found nothing lower by over 0.02 eV. No other reconstruction was tried, whatever the real face does.", "method": {"r²SCAN+rVV10": "Plane-wave PAW in the DFT code, with a cutoff of 450 eV (the middle of a smooth one), 3 × 3 k-points centred on Γ, Gaussian smearing of 0.15 eV extrapolated to zero, and a dipole correction. Sites and saddles were run without spin, unless a test of each found a lower magnetic state. Each site and saddle is converged to 0.03 eV/Å on DFT's own forces, and each saddle's DFT curvature along its path is negative or nearly zero, unless a doubt says otherwise. Forces had an SCF tolerance of 1e-6 eV an atom, which is looser than the default. Each energy had the default, and the program's search for lower electronic states.", "PBEsol": "Converged in the same way at its own lattice constant (-0.4%), with a cutoff of 420 eV. r²SCAN+rVV10's points didn't give its barriers, so it had a search of its own, from those paths.", "RPBE": "Converged in the same way at its own lattice constant (+1.0%), with a cutoff of 420 eV. Its points began at r²SCAN+rVV10's, and it had no search of its own for other sites or paths.", "search": "The learned potential PET-MAD-S v1.6.0 and then PET-OMAD-S v1.0.0, corrected to this case's 20 r²SCAN+rVV10 points, proposed the structures. From 14 unlike places it found 2 sites and traced 4 paths between sites, and 6 exchanges with one surface atom, of which DFT followed the lowest if it came within about 0.6 eV of the hops. Every energy here is DFT's, but which sites a saddle joins, and the stability of each point in other directions, rest on that corrected potential. An exchange that DFT didn't follow can still end far below the adatom's lowest site.", "left_out": "The energies have no zero-point or thermal part, and no spin–orbit coupling. The cell is neutral, and the surface has no defects but those named."}, "known_errors": ["No measurement on a strained, capped, alloyed or partly covered metal was compared. Against 87 measured barriers on flat faces, mostly of metals, r²SCAN+rVV10's median error is 26% (0.08 eV), more often too high than too low, which misses our mark of 20%. Between cases that share an adatom or a substrate and differ by over 0.1 eV, it has the right order in 169 of 186 pairs, with a mean error of 47% of the mean difference. The measurements have errors too, and those of different laboratories sometimes differ severalfold. On the 67 that all three have, the median errors are 25% in r²SCAN+rVV10, 26% in PBEsol and 19% in RPBE.", "Against 26 measured adsorption energies of metal atoms, nearly all on metals, r²SCAN+rVV10's median error is 26% (0.53 eV; always guessing the measured median gives 15%), and it binds too strongly in 21. That misses our mark of 10%.", "A harder search from other starts, begun on another potential, was made for 24 random cases of this sort. It changed none of 31 barriers by over 0.03 eV, and 2 more had a value in only one of the searches. Rearranged structures are only met by chance, and it met one over 0.1 eV below the usual search's lowest in 1 of those cases. In one its lowest site was 1.6 eV (20%) higher.", "In 15 random cases on flat metals, two more layers with a finer k-mesh and more vacuum changed barriers by a mean of 0.01 eV (2% of their mean size) and at most 0.03 eV, and adsorption energies by a mean of 0.04 eV (1% or less of their mean size) and at most 0.14 eV. In 1 case the larger cell gave no barrier. In one more the two cells' lowest sites were unlike structures, 2.8 eV apart.", "In 11 random cases on flat metals, a wider cell changed barriers by a mean of 0.01 eV (3% of their mean size) and at most 0.07 eV, and adsorption energies by a mean of 0.04 eV (1% of their mean size) and at most 0.11 eV. In one more the two cells' lowest sites were unlike structures, 1.1 eV apart."], "meanings": "An adsorption energy is from the clean slab and the free atom, and is negative where the atom binds. A barrier for hopping is the highest saddle on the lowest route that was found from the adatom's lowest site to a copy of it, less that site's energy. A structure counts as rearranged, and not as a site, if an atom of the slab has left its place, or if the adatom lies over 2 Å below where it would touch the slab from above (by covalent radii).", "energies_eV": {"barrier for hopping, in the easiest direction": {"r²SCAN+rVV10": 0.661, "PBEsol": 0.67, "RPBE": 0.628}, "adsorption energy": {"r²SCAN+rVV10": -4.934, "PBEsol": -5.962, "RPBE": -4.764}}, "agreement_between_methods": ["The barrier for hopping spans 0.042 eV among these 3 methods, or 6% of their mean size.", "The adsorption energy spans 1.198 eV among these 3 methods, or 23% of their mean size.", "They agree on the sign of each energy that more than one of them gives."], "rates_per_second": {"about": "At 25, 100, 250 and 400 °C, for crossing one copy of that saddle from the site that its barrier counts from, by transition-state theory with no tunnelling or recrossing. Every method takes r²SCAN+rVV10's prefactors, which treat the adatom alone, on a held slab, as a quantum harmonic oscillator. The prefactors haven't been checked against measurements, and an error of 0.1 eV in a barrier changes a rate 49-fold at 25 °C and 5.6-fold at 400 °C.", "hopping, in the easiest direction": {"prefactor": "1.9e12, 1.9e12, 1.9e12, 1.9e12 (from vibrations of 1.7, 4.3 and 7.3 THz at the site, and 3.8 and 7.2 THz across the saddle)", "r²SCAN+rVV10": "1.3e1, 2.3e3, 8.3e5, 2.2e7", "PBEsol": "9.2e0, 1.7e3, 6.8e5, 1.9e7", "RPBE": "4.7e1, 6.4e3, 1.7e6, 3.8e7", "fastest_over_slowest": "5.1, 3.7, 2.5, 2.1"}}, "routes_in_r²SCAN+rVV10": {"barrier for hopping, in the easiest direction": "Routes of this height span the whole plane. On the corrected potential one of them has 2 moves, of 2.8 and 2.7 Å, and advances by (1.8, -5.1) Å."}, "sites_and_saddles_in_r²SCAN+rVV10": {"lowest site": {"place": "a long bridge (the lattice's own site)", "nearest_neighbours_A": "1 Mo at 2.39, 1 W at 2.44, 2 Mo at 2.78", "height_over_the_clean_slab's_outermost_atom_A": 1.81, "most_displaced_atom_of_the_slab": "Mo, by 0.11 Å", "adatom's_Bader_charge_e": -0.11, "adatom's_Hirshfeld_moment_muB": 0.0, "change_in_the_work_function_eV": -0.45, "atoms_around_the_adatom_A": "Mo 0.00 0.00 0.00; Mo 0.91 1.28 -1.81; W -0.93 -1.32 -1.82; Mo -1.80 1.25 -1.71; Mo 1.77 -1.28 -1.71; Mo -0.01 -0.02 -3.99"}, "saddle of the hop": {"energy_over_the_lowest_site_eV": 0.661, "place": "a short bridge", "nearest_neighbours_A": "2 Mo at 2.34", "height_over_the_clean_slab's_outermost_atom_A": 1.82, "most_displaced_atom_of_the_slab": "Mo, by 0.10 Å", "adatom's_Bader_charge_e": -0.04, "adatom's_Hirshfeld_moment_muB": 0.0, "change_in_the_work_function_eV": -0.4, "adatom's_rough_share_of_the_motion_along_the_path": 0.96, "atoms_around_the_adatom_A": "Mo 0.00 0.00 0.00; Mo 1.46 -0.06 -1.82; Mo -1.44 -0.10 -1.84; Mo 0.45 2.43 -1.74; W -0.42 -2.58 -1.77; W -2.27 2.48 -1.81; Mo 2.30 -2.64 -1.78; Mo -0.42 1.22 -3.98"}, "other site 1": {"energy_over_the_lowest_site_eV": 0.055, "place": "a long bridge (the lattice's own site)", "nearest_neighbours_A": "2 Mo at 2.41, 1 W at 2.71, 1 Mo at 2.84", "height_over_the_clean_slab's_outermost_atom_A": 1.81, "most_displaced_atom_of_the_slab": "Mo, by 0.12 Å", "adatom's_Bader_charge_e": -0.1, "adatom's_Hirshfeld_moment_muB": 0.0, "change_in_the_work_function_eV": -0.45, "atoms_around_the_adatom_A": "Mo 0.00 0.00 0.00; Mo 1.00 1.24 -1.80; Mo -0.84 -1.36 -1.80; W -1.71 1.21 -1.72; Mo 1.86 -1.31 -1.70; Mo 0.08 -0.06 -3.98"}}, "in_the_other_searches": {"PBEsol": {"lowest site": {"place": "a long bridge (the lattice's own site)", "nearest_neighbours_A": "1 Mo at 2.38, 1 W at 2.43, 2 Mo at 2.77", "size_of_the_adatom's_moment_muB": 0.0}, "saddle of the easiest hop": {"place": "a short bridge", "nearest_neighbours_A": "1 Mo at 2.32, 1 W at 2.38", "size_of_the_adatom's_moment_muB": 0.0}}}, "clean_surface": {"work_function_eV": {"r²SCAN+rVV10": 4.82, "PBEsol": 4.77, "RPBE": 4.5}, "top_layer's_d_band_centre_from_the_Fermi_level_eV": {"r²SCAN+rVV10": {"Mo": -0.21, "W": -0.05}}}, "free_atom": {"moment_muB": {"r²SCAN+rVV10": 6.0, "PBEsol": 6.0, "RPBE": 6.0}}, "run_times": ["r²SCAN+rVV10 relaxation of a bulk metal in the DFT code (1 atoms): 9 s on 8 vCPUs (AMD EPYC).", "r²SCAN+rVV10 relaxation of a clean slab (64 atoms): 380 s on 16 vCPUs (AMD EPYC).", "search for sites and paths on the learned potential PET-MAD-S v1.6.0 (65 atoms): 492 s on 8 vCPUs (AMD EPYC).", "r²SCAN+rVV10 single points that steer the search in the DFT code, 5 runs (65 atoms): 133 to 326 s each on 16 vCPUs (AMD EPYC).", "search for sites and paths on the learned potential PET-OMAD-S v1.0.0, corrected to the DFT points so far, 6 runs (65 atoms): 119 to 541 s each on 8 vCPUs (AMD EPYC).", "r²SCAN+rVV10 points that settle a minimum, and its search for lower states, in the DFT code, 2 runs (65 atoms): 646 to 892 s each on 16 vCPUs (AMD EPYC).", "r²SCAN+rVV10 points that settle a saddle, and its search for lower states, in the DFT code, 2 runs (65 atoms): 533 to 745 s each on 16 vCPUs (AMD EPYC).", "r²SCAN+rVV10 single point of a clean slab, with the search for lower states, in the DFT code (64 atoms): 624 s on 16 vCPUs (AMD EPYC).", "r²SCAN+rVV10 states of a free atom in the DFT code (1 atoms): 25 s on 8 vCPUs (AMD EPYC).", "r²SCAN+rVV10 single points for the adatom's vibrations in the DFT code, 2 runs (65 atoms): 207 to 289 s each on 16 vCPUs (AMD EPYC).", "PBEsol relaxation of a bulk metal in the DFT code (1 atoms): 7 s on 8 vCPUs (AMD EPYC).", "PBEsol relaxation of a clean slab, 2 runs (64 atoms): 27 to 300 s each on 16 vCPUs (AMD EPYC).", "PBEsol single point of a clean slab, with the search for lower states, in the DFT code (64 atoms): 239 s on 16 vCPUs (AMD EPYC).", "PBEsol states of a free atom in the DFT code (1 atoms): 10 s on 8 vCPUs (AMD EPYC).", "PBEsol points that settle a minimum, and its search for lower states, in the DFT code, 2 runs (65 atoms): 334 to 427 s each on 16 vCPUs (AMD EPYC).", "PBEsol points that settle a saddle, and its search for lower states, in the DFT code, 2 runs (65 atoms): 281 to 333 s each on 16 vCPUs (AMD EPYC).", "PBEsol single points that steer the search in the DFT code, 2 runs (65 atoms): 99 to 127 s each on 16 vCPUs (AMD EPYC).", "RPBE relaxation of a bulk metal in the DFT code (1 atoms): 7 s on 8 vCPUs (AMD EPYC).", "RPBE relaxation of a clean slab, 2 runs (64 atoms): 34 to 243 s each on 16 vCPUs (AMD EPYC).", "RPBE single point of a clean slab, with the search for lower states, in the DFT code (64 atoms): 344 s on 16 vCPUs (AMD EPYC).", "RPBE states of a free atom in the DFT code (1 atoms): 9 s on 8 vCPUs (AMD EPYC).", "RPBE points that settle a minimum, and its search for lower states, in the DFT code, 2 runs (65 atoms): 301 to 329 s each on 16 vCPUs (AMD EPYC).", "RPBE points that settle a saddle, and its search for lower states, in the DFT code, 2 runs (65 atoms): 373 to 431 s each on 16 vCPUs (AMD EPYC)."]}